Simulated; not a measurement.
{"step": "Co(CH2CHCH2)(CO)* → Co(CH2CHCH2)* + CO*", "face": "CoSi₂(111)", "about": "Part of a network of reactions for the thermal atomic layer deposition of CoSi2 on itself. The slab was cut from the crystal at rev-vdW-DF2's lattice (a = 5.349 Å), and is 10.7 Å thick, with its lowest 50% of atoms held and Si outermost. In rev-vdW-DF2 it had the lowest surface energy of 18 endings of 9 low-index faces that aren't polar, each in its smallest cell, at chemical potentials midway between those of the film's equilibria with its two neighbouring solids. In rev-vdW-DF2's tests of this slab with Cl, CO and an adatom, a finer k-mesh than the energies' moved an energy of adsorption by up to 0.02 eV (1.6%), a wider cell (where the site was the same) by 0.01 eV (1.2%), and more held layers by 0.09 eV (7.5%), where the percentages are of those energies' mean size.", "method": "Plane-wave PAW DFT in our DFT code. rev-vdW-DF2 made the structures and vibrations, from starts that learned potentials proposed, and r²SCAN+rVV10, optB88-vdW and RPBE are single points on those structures. optB88-vdW is close kin to rev-vdW-DF2, so their agreement shows little, and RPBE has no dispersion, so it binds large fragments too weakly. A star marks what is adsorbed. Each fragment is alone in its cell on a clean face, where a film that grows is crowded and rough. Energies are electronic, with no zero-point energy unless they say so. The slab is Co36Si72, with its lowest 54 atoms held, in a cell of 1.12 nm² by 27.5 Å, with a dipole correction. Its k-mesh is 2×2 shifted for structures and 3×3 shifted for energies, which are extrapolated from a Gaussian smearing of 0.2 eV. Each energy had a search for lower electronic states. rev-vdW-DF2's also tested for a magnet, and the other methods have spin only where it found one. Wavenumbers are with the slab held still, so by the reduced mass the stretch of a bond to one of its atoms is too low, by up to about half where that atom is much the lighter. Reactants and products are each at their lowest found, and apart, from runs that aren't among those timed here. Atoms count as bonded within 1.22 times the sum of their covalent radii plus 0.1 Å, and hollows of different stacking aren't told apart.", "search": "The learned potential PET-MAD began 18 scans and 40 guesses with the bonds half made, and refined the lowest, which it also tried at 24 other places. Another learned potential climbed from 32 copies of the lowest tops. DFT tried 2 of the lowest paths, and a lower one may exist. Moves between sites and conformers are taken to be faster than the step. One calculator jumped between all these structures, which is the likely cause of any warning on its trajectory's energy.", "known_errors": ["Against 15 barriers of small molecules on Ru, Rh, Ir and NiAl, derived from measurements (three are those of functionals that match molecular beams, one of them RPBE), the mean absolute error was 0.41 eV (46% of the mean size) in rev-vdW-DF2, 0.50 (55%) in r²SCAN+rVV10, 0.35 (39%) in optB88-vdW and 0.16 (18%) in RPBE. On average rev-vdW-DF2 put the 7 from the gas 0.56 eV (77%) too low, the 5 splittings on the surface 0.29 eV (31%) too low and the 3 recombinations 0.28 eV (22%) too high. In rev-vdW-DF2, 29 differences between them of over 0.2 eV (0.87 on average) were 58% off, and 86% had the right sign. So rev-vdW-DF2 missed our pass mark (0.2 eV and 25%, with differences under 50% off and 85% right in sign). RPBE met it. Trends between faces are barely tested. No measured case had a halogen, a precursor or a large ligand, or was on Mo or a silicide.", "In all 26 whole reactions that were checked against tabulated enthalpies (of metal halides, carbonyls and RuO₄), all four methods put the way from the gaseous precursor to the film too far uphill, by a mean 1.6 to 1.9 eV a molecule (47% to 57% of the mean size). Their spread doesn't show this error, and how it's shared among the steps is unknown.", "A random 162 steps were searched again on PET-MAD alone, about three times as hard and from another seed. In rev-vdW-DF2 its top was over 0.1 eV lower (about 14% of a typical barrier) in 24, and that much higher in 11. Only 10 of the lower ones were converged saddles that lead to the products, and those were at most 0.5 eV lower.", "As a test of the program alone, VASP made r²SCAN+rVV10 single points on the same structures for 1099 steps of smaller fragments without spin. Its barriers differed from our DFT code's by a mean 0.004 eV (0.6% of their mean size), and by at most 0.03."], "outcome": "The top is a saddle that was converged on DFT's forces, with a negative curvature along its mode. DFT relaxations from its two sides gave the structures before and after it. Those could stop at 0.05 eV/Å, so either may be a shelf and no true minimum.", "top_above_the_reactants_eV": {"rev-vdW-DF2": 0.42, "r²SCAN+rVV10": 0.38, "optB88-vdW": 0.42, "RPBE": 0.33, "range": "0.09 eV, 23% of their mean size (0.04 eV without RPBE)"}, "reaction_energy_eV": {"rev-vdW-DF2": -0.35, "r²SCAN+rVV10": -0.45, "optB88-vdW": -0.34, "RPBE": -0.6, "range": "0.26 eV, 60% of their mean size (0.11 eV without RPBE)", "signs": "agree"}, "rates": {"about": "By transition-state theory, at kT/h over the highest in free energy of the top and the two sides, with no tunnelling, diffusion or count of equivalent paths. Where two fragments meet, a constant is per site, and is to be multiplied by both coverages. The adsorbate's atoms vibrate harmonically on a rigid slab, with imaginary modes and those under 50 cm⁻¹ raised to that, which understates the entropy of what is loosely bound.", "°C": [200, 300, 400], "forward": {"rev-vdW-DF2_zero_point_change_to_the_top_eV": -0.02, "rev-vdW-DF2_prefactor_over_the_top_at_300_°C_per_s": "7.1e+12", "log10_rate_constant_per_s": {"rev-vdW-DF2": [8.5, 9.3, 9.8], "r²SCAN+rVV10": [9.0, 9.7, 10.2], "optB88-vdW": [8.5, 9.3, 9.8], "RPBE": [9.4, 10.1, 10.5], "range": [0.9, 0.8, 0.7], "range_without_RPBE": [0.5, 0.4, 0.4]}}, "backward": {"rev-vdW-DF2_zero_point_change_to_the_top_eV": -0.03, "rev-vdW-DF2_prefactor_over_the_top_at_300_°C_per_s": "8.2e+11", "log10_rate_constant_per_s": {"rev-vdW-DF2": [3.9, 5.3, 6.3], "r²SCAN+rVV10": [3.3, 4.8, 5.9], "optB88-vdW": [4.1, 5.4, 6.4], "RPBE": [2.3, 4.0, 5.2], "range": [1.8, 1.4, 1.2], "range_without_RPBE": [0.8, 0.6, 0.5]}}}, "in_rev-vdW-DF2": {"apart": {"Co(CH2CHCH2)(CO)*": "Co to 3 Co and 4 Si; C to 1 Si; C to 1 Co", "Co(CH2CHCH2)*": "Co to 3 Co and 4 Si", "CO*": "C to 1 Co"}, "along_the_path": {"before": {"eV_against_the_top_on_the_structures_mesh": -0.42, "parting_Co1–C10_Å": 1.89, "bonded": "Co to 3 Co and 4 Si; C to 1 Si; C to 1 Co"}, "top": {"eV_against_the_top_on_the_structures_mesh": 0.0, "parting_Co1–C10_Å": 2.78, "bonded": "Co to 3 Co and 4 Si; C to 1 Si; C to 1 Co and 1 Si"}, "after": {"eV_against_the_top_on_the_structures_mesh": -0.25, "parting_Co1–C10_Å": 2.91, "bonded": "Co to 3 Co and 4 Si; C to 1 Co and 1 Si"}}, "at_the_top": {"bonds_to_the_slab_Å": {"Co1–Si(s)": [2.32, 2.33, 2.33, 2.4], "Co1–Co(s)": [2.57, 2.59, 2.64], "C2–Si(s)": [2.07], "C10–Co(s)": [1.76], "C10–Si(s)": [2.39]}, "own_bonds_Å": {"Co1–C5": 2.02, "C2–C5": 1.48, "Co1–C7": 2.12, "C5–C7": 1.4, "C10–O11": 1.17}, "bader_charge_e": -0.77, "bader_charges_e": {"Co1": 0.04, "C2": -0.44, "C5": -0.1, "C7": -0.14, "C10": 0.75, "O11": -1.11}, "work_function_eV": {"clean": 5.15, "with_it": 4.68}, "d_band_centre_of_the_bonded_atoms_when_clean_eV": -1.26, "largest_move_of_a_slab_atom_Å": 0.36, "wavenumbers_cm-1": "150i 71 84 108 155 177 180 205 333 357 363 418 427 450 537 707 751 864 893 939 988 997 1147 1214 1358 1386 1471 1899 2945 3033 3035 3071 3138", "structure_Å": "Co1 0.00 0.00 0.81; C2 0.29 -2.04 2.16; H3 -0.60 -2.60 2.48; H4 1.22 -2.61 2.31; C5 0.33 -0.66 2.69; H6 1.27 -0.27 3.10; C7 -0.86 0.07 2.75; H8 -0.88 1.04 3.24; H9 -1.81 -0.47 2.71; C10 0.21 2.71 1.38; O11 0.34 2.93 2.52; Si(s) 0.06 0.15 -1.50; Co(s) -1.79 -1.02 -0.72; Co(s) 0.07 2.32 -0.33; Co(s) 1.90 -1.00 -0.72; Si(s) 2.04 1.08 0.15; Si(s) -1.92 1.10 0.11; Si(s) 0.06 -2.22 0.11; Si(s) 0.05 4.62 -0.04"}}, "run_times": ["a search for a fragment's poses with the learned potential PET-MAD (119 atoms): 1,383 s on 16 vCPUs (AMD EPYC).", "a search for a step's saddles with the learned potential PET-MAD (119 atoms): 1,669 s on 16 vCPUs (Intel Xeon).", "rev-vdW-DF2 search for a saddle and its ends in our DFT code, with the learned potential PET-MAD choosing the steps, 2 runs (119 atoms): 620 to 629 s each on 16 vCPUs (AMD EPYC).", "rev-vdW-DF2 relaxation of a slab in our DFT code (108 atoms): 32 s on 16 vCPUs (AMD EPYC).", "rev-vdW-DF2 single point on a slab in our DFT code, with a search for lower electronic states, 3 runs (108 to 119 atoms): 19 to 637 s each on 16 vCPUs (AMD EPYC).", "r²SCAN+rVV10 single point on a slab in our DFT code, with a search for lower electronic states, 2 runs (108 to 119 atoms): 115 to 444 s each on 16 vCPUs (AMD EPYC, Intel Xeon).", "optB88-vdW single point on a slab in our DFT code, with a search for lower electronic states, 2 runs (108 to 119 atoms): 45 to 115 s each on 16 vCPUs (AMD EPYC).", "RPBE single point on a slab in our DFT code, with a search for lower electronic states, 2 runs (108 to 119 atoms): 34 to 73 s each on 16 vCPUs (AMD EPYC).", "searches for saddles and their ends with a learned potential, and not DFT (119 atoms): 36 s on one shared H100.", "rev-vdW-DF2 force constants of an adsorbate by finite differences in our DFT code, 2 runs (119 atoms): 641 to 850 s each on 16 vCPUs (AMD EPYC)."]}